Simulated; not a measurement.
{"material": "amorphous SiO₂/largely crystalline HfO₂ with an oxide layer of Mo, at 10.9×10¹⁴ cations/cm²", "family": "thinner and thicker dipole layers between amorphous silica and largely crystalline hafnia", "design": {"dopant": "Mo", "codopant": null, "share": 50, "cations": 12}, "added_cations_1e14_per_cm2": {"Mo": 10.88}, "method": "Learned potentials made this structure. NEP89 quenched the two films, and PET-MAD relaxed them, and then, with every mass set to 25 u, melted the middle of the stack at 5000 K, held it at 3200 K for 4.5 ps, cooled it to 1400 K in 9 ps and then to 100 K, and relaxed it. r²SCAN at 500 eV (PAW, Γ point, dipole correction) then relaxed it for up to 12 steps, towards 0.12 eV/Å. Atoms tagged 0 stayed where the potentials put them, and those tagged 2 moved as one body. The undoped stacks' and crystalline oxides' values were calculated beforehand in the DFT code, with the same PAW files. A threshold shift is the vacuum step of a blank, which is the same stack with a layer of HfO₂, less this stack's. The blank's layer has as many cations as this one. What HSE06 adds to the blank is taken from a blank with eight. No cell was tested for whether bonds still join the silica to the hafnia.", "check_against_measurements": "At this dose the method failed its check. With La, Al and Y, mean shifts from the blank were 0.37 V off, where predicting no shift gives 0.29, though the three came out in the measured order. From the stack with no layer, which wasn't the check's zero, they were 0.20 V off. The measured values were interpolated or scaled from other doses, and the other elements and quantities are unchecked at this one. No measured shift was compared for Mo.", "limits": "There is no silicon channel, gate metal or fixed charge, and the layer was put at the interface by hand. The potentials have no explicit long-range electrostatics. PET-MAD's energies favour large dipoles more than r²SCAN's do, so it probably exaggerates differences between layers. The slab's free faces can set its gap. The melt's height is fixed by an assumed volume for each oxide, which the added thickness mostly repeats.", "note": "This is one small glass. Its step scatters from glass to glass by 0.6 to 1.2 V, depending on the layer, so only the mean of many is a prediction. A state's shares are as the DFT code divides it among the atoms, and another division would give other shares.", "zero_of_the_shifts": "The blank only adds HfO₂ to HfO₂, which should shift nothing, yet its vacuum step lies 0.41 ± 0.05 V from that of the stack with no layer, for an unknown cause. So the zero of these shifts is unsure by about that much, and those from the blank were mostly more negative than the measured ones.", "threshold_shift_of_all_cells_V": {"mean": -0.455, "standard_error": 0.092, "cells": 126, "mean_from_the_stack_with_no_layer": -0.041}, "r2SCAN": {"vacuum_step_hafnia_less_silica_eV": -2.444, "slab_gap_eV": 2.038, "highest_filled_state_shares": {"Si": 0.05, "O": 0.95, "Hf": 0.0, "Mo": 0.0}, "lowest_empty_state_shares": {"Si": 0.0, "O": 0.34, "Hf": 0.04, "Mo": 0.62}, "threshold_shift_V": 0.941, "largest_force_left_eV_per_angstrom": 0.112, "dopants": {"Mo": {"effective_coordination_number": 4.09, "oxygen_bond_angstrom": 1.799, "share_of_its_oxygens_on_Si": 0.04, "share_of_its_oxygens_on_Hf": 0.57}}, "Si_O_Si_bridges": 47, "oxygens_on_one_Si": 2, "O_O_bonds": 0}, "structure_from_the_learned_potentials": {"cell_angstrom": [10.5, 10.5, 33.0], "elements": "Si O O Si O O Si O O O O O O O O O O O Si Si O Si O O O O Si Si O O Si O O Si Si O Si O Si Si O O O O Si Si O O O O O O O Si Si O O O Si Si Si O O Si O O O Si O O O Si O O O O Hf O O O O Hf O O O O Hf O O O O O O Hf O Hf O O Hf O O O O Hf Hf Hf Hf Hf O Hf Hf Hf Hf O Hf Hf Hf O Hf O O O O Hf O Hf O O O O O O O O O O Hf O O Hf O Hf O O O O O O Mo O O O O O O Mo O O O O O O Mo Mo Mo Mo O O O O O O O O O O Mo O O Mo O Mo O Mo O O O O Mo O Mo O", "tags": "001001101000110110010000100110111011001001111000011011011100100101110101111211211112112222121222212212221121211121221122111221112212122211222112111111111111111111111111111111111111111111111111", "positions_angstrom": [[9.808, 4.388, 6.076], [6.827, 3.411, 7.87], [9.858, 6.691, 12.018], [0.954, 9.727, 6.523], [6.502, 7.398, 5.527], [4.599, 6.678, 10.145], [2.938, 4.445, 9.103], [2.878, 5.903, 8.432], [8.504, 7.552, 9.871], [0.759, 0.532, 5.538], [5.803, 4.938, 6.079], [9.678, 7.114, 7.531], [5.411, 8.147, 13.012], [4.414, 1.083, 11.632], [9.866, 4.404, 7.69], [3.002, 8.393, 9.129], [9.749, 1.299, 12.005], [4.779, 7.23, 7.364], [6.358, 0.833, 6.511], [8.722, 0.264, 11.255], [8.28, 4.0, 5.682], [10.03, 7.358, 5.968], [0.396, 3.266, 5.583], [7.738, 0.859, 7.41], [6.204, 4.536, 10.328], [0.888, 8.255, 5.842], [6.811, 3.658, 6.273], [9.635, 7.949, 10.99], [10.453, 7.495, 19.826], [4.859, 0.7, 7.227], [0.073, 4.005, 9.056], [2.405, 7.237, 11.437], [6.426, 5.52, 12.996], [3.263, 0.778, 7.662], [5.834, 3.454, 9.161], [2.933, 4.677, 10.704], [3.914, 7.117, 8.707], [10.159, 9.804, 7.545], [5.946, 1.599, 11.401], [6.037, 6.415, 6.722], [4.265, 3.652, 8.688], [0.27, 3.908, 12.23], [6.016, 1.996, 9.827], [1.609, 3.692, 8.686], [3.514, 6.078, 11.258], [0.844, 1.93, 6.388], [7.196, 6.24, 7.881], [6.655, 10.052, 5.53], [10.175, 5.834, 5.401], [2.441, 9.879, 11.216], [10.347, 5.282, 10.026], [2.39, 1.992, 6.951], [0.49, 8.396, 10.205], [2.978, 0.866, 10.877], [7.415, 8.677, 5.924], [9.073, 9.257, 11.762], [10.14, 2.758, 9.989], [3.181, 0.969, 9.266], [9.21, 0.554, 8.057], [8.287, 7.394, 8.299], [0.28, 2.443, 11.466], [6.299, 2.237, 5.666], [8.869, 8.301, 5.28], [2.078, 8.498, 10.48], [10.222, 1.77, 7.588], [8.372, 4.502, 11.71], [7.158, 0.54, 11.636], [6.781, 4.392, 11.874], [7.6, 8.695, 7.567], [8.963, 0.337, 9.639], [2.43, 9.941, 7.191], [9.849, 5.113, 11.576], [6.258, 0.371, 24.122], [6.194, 4.903, 20.089], [6.313, 5.681, 24.187], [6.258, 9.039, 27.709], [7.758, 1.877, 23.6], [7.545, 8.72, 23.071], [2.759, 9.041, 27.711], [3.702, 7.353, 21.526], [9.256, 9.508, 21.168], [4.573, 6.646, 23.484], [9.755, 0.175, 23.9], [4.504, 6.636, 25.706], [0.903, 3.018, 22.004], [7.38, 0.704, 21.972], [4.502, 2.638, 27.282], [9.756, 6.6, 27.667], [1.006, 9.36, 25.897], [2.756, 3.786, 27.72], [5.532, 2.442, 20.852], [6.254, 1.345, 27.653], [3.654, 7.121, 14.846], [2.756, 10.476, 26.177], [0.998, 1.39, 25.698], [6.258, 10.476, 26.18], [4.502, 1.385, 25.697], [7.212, 9.198, 16.851], [9.757, 10.48, 26.183], [9.758, 9.043, 27.715], [9.777, 5.412, 23.978], [4.507, 9.358, 25.891], [8.006, 1.389, 25.701], [4.508, 7.892, 27.287], [0.947, 1.656, 23.55], [2.108, 7.33, 19.996], [1.004, 2.638, 27.287], [2.58, 4.164, 22.192], [6.251, 3.787, 27.71], [1.116, 6.774, 23.586], [9.793, 4.287, 22.181], [2.432, 8.275, 16.003], [8.009, 7.892, 27.288], [1.399, 5.794, 18.741], [6.254, 5.226, 26.186], [2.755, 5.227, 26.193], [7.935, 6.738, 23.44], [2.739, 5.401, 23.963], [1.007, 7.894, 27.292], [9.754, 1.347, 27.658], [9.637, 2.698, 23.662], [2.791, 0.182, 24.074], [4.992, 8.686, 23.265], [9.756, 5.23, 26.194], [8.009, 6.638, 25.705], [3.072, 9.291, 22.463], [9.872, 7.983, 23.68], [8.897, 6.176, 21.753], [8.007, 4.112, 25.9], [8.01, 9.361, 25.895], [5.992, 8.97, 20.696], [2.756, 6.599, 27.664], [2.818, 2.679, 23.551], [2.752, 1.345, 27.648], [1.005, 4.113, 25.905], [6.259, 6.596, 27.658], [5.488, 6.886, 20.254], [2.741, 7.905, 23.926], [4.502, 4.109, 25.895], [8.004, 2.64, 27.287], [9.754, 3.789, 27.72], [4.475, 1.507, 23.68], [5.982, 2.865, 23.509], [1.002, 6.641, 25.71], [6.727, 1.403, 16.415], [7.844, 3.567, 22.096], [2.421, 8.242, 18.14], [1.155, 5.582, 21.874], [10.156, 2.208, 18.65], [9.009, 6.837, 14.983], [1.05, 1.451, 14.753], [1.159, 6.672, 16.033], [4.569, 4.735, 22.273], [10.0, 0.984, 17.155], [8.344, 3.092, 14.976], [9.922, 7.071, 16.373], [6.26, 2.911, 12.32], [1.082, 3.274, 18.472], [8.751, 2.938, 17.733], [9.176, 6.108, 17.793], [4.386, 9.166, 16.247], [5.438, 7.539, 18.285], [2.436, 10.252, 18.638], [2.652, 4.494, 18.779], [9.159, 6.3, 19.692], [6.313, 9.742, 22.234], [4.544, 0.282, 22.085], [3.532, 4.209, 17.376], [9.575, 4.569, 20.052], [1.176, 8.199, 21.987], [1.812, 1.892, 11.376], [1.055, 0.725, 19.126], [2.702, 9.35, 20.302], [1.872, 10.227, 16.785], [6.175, 6.906, 15.472], [3.996, 5.695, 12.731], [0.355, 0.107, 15.472], [3.058, 3.564, 20.303], [3.815, 0.697, 18.541], [8.322, 1.844, 16.109], [10.015, 8.772, 16.724], [5.838, 8.238, 16.707], [1.148, 0.141, 22.203], [10.218, 9.416, 22.52], [9.102, 0.364, 15.007], [7.587, 7.078, 19.7], [9.518, 1.902, 20.19], [6.27, 6.679, 22.096], [6.068, 3.866, 21.528], [3.682, 6.0, 19.532], [5.145, 6.715, 13.819], [1.171, 9.192, 14.648]]}, "structure_after_r2SCAN": {"cell_angstrom": [10.5, 10.5, 33.0], "elements": "Si O O Si O O Si O O O O O O O O O O O Si Si O Si O O O O Si Si O O Si O O Si Si O Si O Si Si O O O O Si Si O O O O O O O Si Si O O O Si Si Si O O Si O O O Si O O O Si O O O O Hf O O O O Hf O O O O Hf O O O O O O Hf O Hf O O Hf O O O O Hf Hf Hf Hf Hf O Hf Hf Hf Hf O Hf Hf Hf O Hf O O O O Hf O Hf O O O O O O O O O O Hf O O Hf O Hf O O O O O O Mo O O O O O O Mo O O O O O O Mo Mo Mo Mo O O O O O O O O O O Mo O O Mo O Mo O Mo O O O O Mo O Mo O", "tags": "001001101000110110010000100110111011001001111000011011011100100101110101111211211112112222121222212212221121211121221122111221112212122211222112111111111111111111111111111111111111111111111111", "positions_angstrom": [[9.808, 4.388, 6.076], [6.827, 3.411, 7.87], [9.841, 6.648, 12.014], [0.954, 9.727, 6.523], [6.502, 7.398, 5.527], [4.662, 6.707, 10.116], [2.96, 4.463, 9.141], [2.878, 5.903, 8.432], [8.512, 7.536, 9.873], [0.759, 0.532, 5.538], [5.803, 4.938, 6.079], [9.678, 7.114, 7.531], [5.722, 8.116, 13.072], [4.428, 1.059, 11.629], [9.866, 4.404, 7.69], [3.004, 8.386, 9.15], [9.753, 1.296, 11.986], [4.779, 7.23, 7.364], [6.358, 0.833, 6.511], [8.746, 0.234, 11.245], [8.28, 4.0, 5.682], [10.03, 7.358, 5.968], [0.396, 3.266, 5.583], [7.738, 0.859, 7.41], [6.201, 4.502, 10.322], [0.888, 8.255, 5.842], [6.811, 3.658, 6.273], [9.645, 7.916, 10.99], [11.11, 7.229, 19.872], [4.859, 0.7, 7.227], [0.111, 4.006, 9.037], [2.5, 7.249, 11.491], [6.718, 5.376, 12.97], [3.263, 0.778, 7.662], [5.826, 3.428, 9.144], [3.036, 4.719, 10.746], [3.914, 7.117, 8.707], [10.159, 9.804, 7.545], [5.968, 1.536, 11.37], [6.037, 6.415, 6.722], [4.265, 3.652, 8.688], [0.323, 3.89, 12.224], [6.015, 1.968, 9.808], [1.651, 3.68, 8.722], [3.638, 6.124, 11.279], [0.844, 1.93, 6.388], [7.196, 6.24, 7.881], [6.655, 10.052, 5.53], [10.175, 5.834, 5.401], [2.434, 9.872, 11.237], [10.468, 5.294, 10.012], [2.39, 1.992, 6.951], [0.521, 8.328, 10.235], [2.987, 0.847, 10.874], [7.415, 8.677, 5.924], [9.112, 9.235, 11.763], [10.163, 2.764, 9.974], [3.19, 0.951, 9.269], [9.21, 0.554, 8.057], [8.287, 7.394, 8.299], [0.297, 2.432, 11.445], [6.299, 2.237, 5.666], [8.869, 8.301, 5.28], [2.102, 8.476, 10.509], [10.222, 1.77, 7.588], [8.475, 4.391, 11.509], [7.169, 0.468, 11.602], [6.911, 4.276, 11.78], [7.6, 8.695, 7.567], [8.98, 0.322, 9.637], [2.43, 9.941, 7.191], [9.924, 5.088, 11.536], [6.929, 0.063, 24.142], [6.868, 4.579, 20.079], [6.973, 5.389, 24.209], [6.925, 8.749, 27.732], [8.436, 1.57, 23.617], [8.2, 8.405, 23.086], [3.426, 8.752, 27.734], [4.369, 7.046, 21.571], [9.929, 9.197, 21.202], [5.238, 6.338, 23.494], [10.37, -0.107, 23.928], [5.171, 6.346, 25.73], [1.565, 2.737, 22.03], [8.05, 0.398, 21.984], [5.169, 2.348, 27.306], [10.423, 6.31, 27.691], [1.673, 9.071, 25.921], [3.423, 3.497, 27.743], [6.219, 2.134, 20.873], [6.92, 1.055, 27.677], [4.371, 6.697, 15.174], [3.423, 10.186, 26.2], [1.665, 1.1, 25.721], [6.925, 10.186, 26.204], [5.169, 1.096, 25.72], [7.848, 8.98, 17.028], [10.424, 10.19, 26.207], [10.425, 8.754, 27.738], [10.47, 5.109, 23.998], [5.174, 9.069, 25.915], [8.673, 1.099, 25.724], [5.175, 7.602, 27.31], [1.621, 1.369, 23.568], [2.747, 6.984, 20.096], [1.67, 2.348, 27.311], [3.249, 3.863, 22.189], [6.918, 3.497, 27.734], [1.775, 6.469, 23.608], [10.446, 3.994, 22.181], [3.13, 7.941, 16.166], [8.676, 7.602, 27.311], [2.051, 5.495, 18.799], [6.921, 4.937, 26.21], [3.422, 4.938, 26.216], [8.596, 6.441, 23.443], [3.396, 5.091, 23.979], [1.674, 7.604, 27.316], [10.421, 1.058, 27.681], [10.306, 2.397, 23.678], [3.47, -0.112, 24.104], [5.664, 8.374, 23.298], [10.423, 4.94, 26.217], [8.676, 6.348, 25.729], [3.748, 8.98, 22.521], [10.528, 7.692, 23.74], [9.592, 5.895, 21.788], [8.674, 3.822, 25.924], [8.677, 9.071, 25.918], [6.651, 8.654, 20.719], [3.423, 6.309, 27.687], [3.5, 2.371, 23.537], [3.419, 1.055, 27.672], [1.672, 3.824, 25.929], [6.926, 6.306, 27.681], [6.161, 6.569, 20.232], [3.406, 7.596, 23.977], [5.168, 3.819, 25.918], [8.671, 2.351, 27.311], [10.42, 3.499, 27.743], [5.157, 1.21, 23.704], [6.654, 2.557, 23.534], [1.669, 6.351, 25.733], [7.548, 1.168, 15.931], [8.514, 3.26, 22.12], [3.085, 7.932, 18.266], [1.862, 5.317, 21.854], [10.82, 1.873, 18.59], [9.786, 6.325, 14.954], [2.002, 1.137, 14.789], [1.892, 6.299, 16.102], [5.232, 4.422, 22.269], [10.778, 0.669, 17.075], [9.383, 2.849, 14.86], [10.645, 6.681, 16.353], [6.356, 2.836, 12.284], [1.712, 2.994, 18.441], [9.422, 2.568, 17.635], [9.847, 5.818, 17.822], [5.043, 8.901, 16.399], [6.179, 7.04, 18.215], [3.108, 9.954, 18.749], [3.286, 4.169, 18.804], [9.834, 6.02, 19.702], [6.973, 9.447, 22.248], [5.221, -0.028, 22.109], [4.187, 3.899, 17.412], [10.232, 4.288, 20.086], [1.832, 7.908, 22.054], [1.828, 1.881, 11.366], [1.728, 0.463, 19.171], [3.346, 9.045, 20.396], [2.581, 9.91, 16.89], [6.94, 6.929, 15.277], [4.271, 5.838, 12.717], [1.228, -0.187, 15.451], [3.698, 3.209, 20.305], [4.479, 0.408, 18.681], [9.183, 1.553, 15.914], [10.734, 8.404, 16.594], [6.537, 7.969, 16.719], [1.782, -0.151, 22.248], [10.861, 9.123, 22.58], [10.012, 0.09, 14.856], [8.268, 6.793, 19.744], [10.135, 1.603, 20.115], [6.94, 6.342, 22.089], [6.743, 3.572, 21.531], [4.33, 5.654, 19.61], [5.593, 6.621, 13.804], [2.053, 8.882, 14.681]]}, "run_times": ["melt and quench of 2 cells with the learned potential PET-MAD, 64 runs (192 atoms): 2,609 to 7,186 s each on 4 vCPUs (AMD EPYC, Intel Xeon).", "r²SCAN relaxation, 127 runs (192 atoms): 134 to 1,825 s each on 16 vCPUs (AMD EPYC, Intel Xeon).", "HSE06 single point, 4 runs (192 atoms): 673 to 874 s each on 16 vCPUs (AMD EPYC)."]}